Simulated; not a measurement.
{"formula": "C16H15FN2O4", "space_group": "P-1", "property": "orbital make-up of the electronic states", "method": {"name": "r²SCAN+rVV10, with Löwdin's projections of the states", "program": "our DFT code", "known_error": "In our tests on 61 crystals, our DFT code and VASP agreed within 0.05 eV on a centre and 1 point on a share nine times in ten, but another choice of orbitals often changes a share by 10 to 60% of itself, and typically moves a centre by 0.1 eV, or by 0.3 for an early metal's d and 0.7 for a metal's p."}, "notes": ["Our DFT code projects the states on free atoms' orbitals, made orthogonal by Löwdin's method, and our own script averages over energy, so counts and shares are approximate.", "A shell's centre is the mean energy of the middle 80% of its filled states, over all its element's atoms, and its marks are the means around their 10% and 90% points. Its count includes its share of the bonds, so a formally empty shell has one too.", "Energies are from the valence-band top, and states are counted down to −12 eV. A shell may have gaps between its marks, so its centre is a mean and needn't be a level. Weight in a distant band can pull a mark far out, and the centre too.", "The shares of the highest filled and the lowest empty state are means over any states that are degenerate with them. Those within 0.3 eV can differ, since a flatter band nearby can outweigh that state.", "The rest of the states lies in shells that aren't named, such as most elements' outer s, or in no orbital, as between the atoms.", "The remaining notes are on the crystal's structure and ground state.", "In a crystal of molecules, the gap in r²SCAN+rVV10 was typically 35 to 45% narrower than by G₀W₀ in our tests."], "caution": "Some of these results are doubtful; see the notes after them.", "values": {"filled_shells": {"C 2p": {"electrons_per_atom": 2.6, "centre_eV": -5.39, "lower_mark_eV": -9.7, "upper_mark_eV": -1.7}, "H 1s": {"electrons_per_atom": 0.6, "centre_eV": -5.93, "lower_mark_eV": -10.0, "upper_mark_eV": -3.1}, "O 2p": {"electrons_per_atom": 4.3, "centre_eV": -4.67, "lower_mark_eV": -8.2, "upper_mark_eV": -1.9}, "N 2p": {"electrons_per_atom": 3.8, "centre_eV": -4.75, "lower_mark_eV": -9.2, "upper_mark_eV": -1.1}, "F 2p": {"electrons_per_atom": 5.3, "centre_eV": -6.0, "lower_mark_eV": -9.2, "upper_mark_eV": -3.2}}, "shares_within_0.3_eV_of_the_valence_band_top_percent": {"C 2p": 51, "N 2p": 39, "O 2p": 4, "H 1s": 4, "the rest": 3}, "shares_within_0.3_eV_of_the_conduction_band_bottom_percent": {"C 2p": 57, "N 2p": 20, "O 2p": 14, "H 1s": 1, "the rest": 7}, "shares_of_the_highest_filled_state_percent": {"C 2p": 50, "N 2p": 40, "O 2p": 4, "H 1s": 4, "the rest": 2}, "shares_of_the_lowest_empty_state_percent": {"C 2p": 57, "N 2p": 21, "O 2p": 12, "H 1s": 1, "the rest": 8}}, "structure": {"cell": {"a": 7.949, "b": 9.857, "c": 9.953, "alpha": 96.33, "beta": 103.7, "gamma": 98.79}, "sites": [["C", "2i", 0.0335, 0.1548, 0.3181], ["C", "2i", 0.0248, 0.7025, 0.0667], ["C", "2i", 0.0706, 0.3363, 0.7141], ["C", "2i", 0.0834, 0.6835, 0.2216], ["C", "2i", 0.1237, 0.4621, 0.6714], ["C", "2i", 0.1308, 0.8725, 0.9176], ["C", "2i", 0.1705, 0.2322, 0.7061], ["C", "2i", 0.184, 0.7909, 0.0367], ["C", "2i", 0.2204, 0.8152, 0.2809], ["C", "2i", 0.2778, 0.4875, 0.6272], ["C", "2i", 0.2773, 0.8775, 0.1785], ["C", "2i", 0.2878, 0.8585, 0.4242], ["C", "2i", 0.3116, 0.6985, 0.0013], ["C", "2i", 0.3248, 0.2552, 0.6631], ["C", "2i", 0.3774, 0.384, 0.6277], ["C", "2i", 0.4325, 0.3098, 0.0741], ["H", "2i", 0.0232, 0.3949, 1.0047], ["H", "2i", 0.0461, 0.5432, 0.6755], ["H", "2i", 0.08, 0.2367, 0.9446], ["H", "2i", 0.0794, 0.8898, 0.6464], ["H", "2i", 0.1151, 0.241, 0.3947], ["H", "2i", 0.11, 0.0758, 0.2974], ["H", "2i", 0.1312, 0.1334, 0.7386], ["H", "2i", 0.1471, 0.5927, 0.2305], ["H", "2i", 0.3216, 0.586, 0.5962], ["H", "2i", 0.3462, 0.2417, 0.1181], ["H", "2i", 0.4035, 0.1754, 0.6575], ["H", "2i", 0.3626, 0.3338, 0.9744], ["H", "2i", 0.4229, 0.0233, 0.1038], ["H", "2i", 0.4842, 0.0353, 0.2852], ["H", "2i", 0.4926, 0.406, 0.1449], ["O", "2i", 0.0261, 0.7858, 0.8073], ["O", "2i", 0.1757, 0.996, 0.9205], ["O", "2i", 0.3058, 0.5806, 0.0238], ["O", "2i", 0.4323, 0.7673, 0.948], ["N", "2i", 0.3401, 0.8913, 0.5447], ["N", "2i", 0.4026, 0.9879, 0.1909], ["F", "2i", 0.467, 0.591, 0.4058]], "relaxed_in": "r²SCAN+rVV10", "starting_structure": "a measured one from the Crystallography Open Database"}, "ground_state": {"method": "r²SCAN+rVV10", "program": "our DFT code", "energy_above_hull_meV_per_atom": 262, "magnetic_order": "none"}, "notes_on_the_results": {"notes": ["What a shell has below the lowest energy that is counted, as in the 2s bands of N, O and F, is left out, so its count can be short. That limit may run through a band here, so the marks and centres of H 1s may depend on it."]}, "run_times": {"this_property": ["Our DFT code, r²SCAN+rVV10 single point with density of states (76 atoms, 36 k-points, 288-point k-mesh for the density of states): 6.4 min on 16 vCPUs (Intel Xeon)."]}}